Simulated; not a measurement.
{"formula": "(NH4)2Nd2(CO3)(C2O4)3·2H2O", "space_group": "P-1", "property": "relaxed structure and formation energy", "method": {"name": "r²SCAN+rVV10", "program": "our DFT code", "known_error": "On molecular and organic crystals with hydrogen in our tests, none with a Hubbard U, it put 14 formation energies 0.1 eV per atom below their measured enthalpies, and made volumes 5% too small, on average. Its competing phases and elements may have used any of our builds. Put on one zero, their energies agreed within 0.13 meV per atom in nine of ten, but about one magnetic run in fifty ended in another state."}, "notes": ["DFT took every step of the relaxation. No distortion of lower symmetry was looked for, except any that an order of spins or orbitals brings, so the crystal may be unstable against one.", "The hull is built from a list of measured and predicted phases of these elements, in the same method. Most of those were relaxed by a learned potential and then loosely by DFT, which in a few left the potential's cell as it was.", "The formation energy leaves out zero-point energy, which matters with so much hydrogen, and in our tests those of compounds rich in N–H bonds lay 0.06 to 0.19 eV per atom below their measured enthalpies.", "A label such as N1 counts that element's sites, in the structure's order.", "Nd is calculated as trivalent, with its 4f electrons held in the core, so their moment and levels are left out. Its PAW file is pslibrary's, regenerated with an added f projector that was set by agreement with VASP.", "Holding 4f in the core leaves false steps in formation energy from one lanthanide to the next. In our tests against measurement, and relative to La₂O₃, the sesquioxides in plain r²SCAN are bound too weakly by 0.4 eV for each Pr, 0.25 for Nd and 0.1 for Sm, and too strongly by up to 0.1 for Tb to Er and 0.2 for Tm. Gd's and Lu's, with 4f in the valence, are 0.15 and 0.2 too weak on that scale. The steps are smaller in alloys. The energy above the hull mostly cancels these steps. A frozen 4f shell overstates the lanthanides' contraction. In our r²SCAN tests against measured cells, insulators' volumes were typically 2% too large with Pr or Nd and 1 to 2% too small with Dy to Tm, against 0.5% too large with Y, La or Lu.", "The gap in r²SCAN+rVV10 is usually too narrow, but the 4f levels that are left out, above all Pr's and Tb's, can really lie inside a wide gap, and make the real one narrower still."], "structure": {"cell": {"a": 8.555, "b": 9.357, "c": 10.322, "alpha": 73.89, "beta": 88.14, "gamma": 81.32}, "sites": [["N", "2i", 0.2018, 0.3597, 0.3391], ["N", "2i", 0.2771, 0.7856, 0.8527], ["H", "2i", 0.1287, 0.6674, 0.3115], ["H", "2i", 0.1441, 0.761, 0.1684], ["H", "2i", 0.1523, 0.2718, 0.3231], ["H", "2i", 0.1814, 0.4531, 0.2579], ["H", "2i", 0.1543, 0.3861, 0.4237], ["H", "2i", 0.1947, 0.7738, 0.7877], ["H", "2i", 0.2372, 0.8758, 0.8903], ["H", "2i", 0.2991, 0.6878, 0.9318], ["H", "2i", 0.3226, 0.329, 0.3523], ["H", "2i", 0.3741, 0.4286, 0.0497], ["H", "2i", 0.3809, 0.8047, 0.8024], ["H", "2i", 0.4292, 0.5299, 0.1294], ["Nd", "2i", 0.1959, 0.3044, 0.8199], ["Nd", "2i", 0.3513, 0.899, 0.4103], ["C", "2i", 0.01, 0.9332, 0.5643], ["C", "2i", 0.009, 0.573, 0.9441], ["C", "2i", 0.2634, 0.5643, 0.5457], ["C", "2i", 0.2795, 0.0155, 0.0814], ["C", "2i", 0.3092, 0.133, 0.6359], ["C", "2i", 0.3665, 0.1386, 0.1084], ["C", "2i", 0.3867, 0.5765, 0.6473], ["O", "2i", 0.051, 0.3048, 0.0353], ["O", "2i", 0.0868, 0.6811, 0.2202], ["O", "2i", 0.0827, 0.5574, 0.8404], ["O", "2i", 0.1052, 0.0796, 0.3566], ["O", "2i", 0.1384, 0.846, 0.5802], ["O", "2i", 0.1641, 0.1464, 0.6628], ["O", "2i", 0.1709, 0.4699, 0.5843], ["O", "2i", 0.2287, 0.0383, 0.9634], ["O", "2i", 0.2682, 0.6509, 0.4284], ["O", "2i", 0.2689, 0.9023, 0.1781], ["O", "2i", 0.3412, 0.5217, 0.075], ["O", "2i", 0.3888, 0.2464, 0.0085], ["O", "2i", 0.3732, 0.0654, 0.5493], ["O", "2i", 0.3989, 0.48, 0.7595], ["O", "2i", 0.4056, 0.1905, 0.6959], ["O", "2i", 0.4114, 0.1217, 0.2268], ["O", "2i", 0.4649, 0.684, 0.6079]], "relaxed_in": "r²SCAN+rVV10", "before_relaxation": {"source": "a calculated one from the Materials Project", "space_group": "P-1", "cell": {"a": 8.883, "b": 9.744, "c": 10.334, "alpha": 73.67, "beta": 87, "gamma": 80.4}, "sites": [["N", "2i", 0.1974, 0.3518, 0.3506], ["N", "2i", 0.2738, 0.8052, 0.8525], ["H", "2i", 0.1334, 0.6775, 0.3044], ["H", "2i", 0.1471, 0.6715, 0.1529], ["H", "2i", 0.1499, 0.2635, 0.3423], ["H", "2i", 0.1594, 0.4442, 0.2749], ["H", "2i", 0.1658, 0.3757, 0.4409], ["H", "2i", 0.1958, 0.8018, 0.7827], ["H", "2i", 0.2375, 0.8913, 0.8939], ["H", "2i", 0.2907, 0.7075, 0.9286], ["H", "2i", 0.3155, 0.3276, 0.3474], ["H", "2i", 0.3537, 0.4513, 0.0495], ["H", "2i", 0.3775, 0.82, 0.8041], ["H", "2i", 0.4272, 0.5401, 0.1273], ["Nd", "2i", 0.2003, 0.3116, 0.8156], ["Nd", "2i", 0.3516, 0.9057, 0.4115], ["C", "2i", 0.0091, 0.9359, 0.5646], ["C", "2i", 0.0168, 0.5707, 0.9479], ["C", "2i", 0.2645, 0.5769, 0.5422], ["C", "2i", 0.2811, 0.0291, 0.0826], ["C", "2i", 0.3169, 0.1388, 0.6357], ["C", "2i", 0.3575, 0.1502, 0.1118], ["C", "2i", 0.385, 0.5835, 0.644], ["O", "2i", 0.0335, 0.311, 0.0255], ["O", "2i", 0.0786, 0.658, 0.231], ["O", "2i", 0.093, 0.5559, 0.8438], ["O", "2i", 0.1098, 0.0844, 0.363], ["O", "2i", 0.1396, 0.8601, 0.5884], ["O", "2i", 0.1741, 0.1617, 0.6591], ["O", "2i", 0.1858, 0.4757, 0.5773], ["O", "2i", 0.2352, 0.0527, 0.9623], ["O", "2i", 0.2568, 0.6731, 0.429], ["O", "2i", 0.2741, 0.9172, 0.1787], ["O", "2i", 0.3371, 0.544, 0.0734], ["O", "2i", 0.3638, 0.2649, 0.0164], ["O", "2i", 0.3794, 0.0653, 0.5533], ["O", "2i", 0.4007, 0.4827, 0.7532], ["O", "2i", 0.4114, 0.1923, 0.6953], ["O", "2i", 0.4116, 0.125, 0.2286], ["O", "2i", 0.459, 0.689, 0.608]]}}, "values": {"formation_energy_eV_per_atom": -1.443, "energy_above_hull_meV_per_atom": 29, "band_gap_eV": 3.57, "gap_is_direct": true, "least_direct_gap_eV": 3.57, "density_g_per_cm3": 2.9, "volume_Å3_per_atom": 9.81, "magnetic_order_without_4f_moments": "none", "dimensions_of_bonding": 3, "is_polar": false, "nearest_neighbours_Å": {"H–O": 0.98, "N–H": 1.03, "C–O": 1.25, "Nd–O": 2.42}, "neighbours": {"N1 and N2": "4 H at 1.03 to 1.04 Å", "H1": "1 O at 0.99 Å, facing 1 O at 1.68 Å (O–H···O 156°)", "H2, H10 and H12": "1 O at 0.98 Å, facing 1 O at 1.85 to 1.87 Å (O–H···O 145 to 173°)", "H3, H7, H8, H9 and H11": "1 N at 1.03 to 1.04 Å, facing 1 O at 1.82 to 1.99 Å (N–H···O 155 to 177°)", "H4, H5 and H6": "1 N at 1.03 Å, facing 1 O at 2.04 to 2.11 Å (N–H···O 138 to 151°)", "Nd1 and Nd2": "9 O at 2.42 to 2.53 Å", "C1, C2, C3, C4, C6 and C7": "2 O at 1.25 to 1.26 Å (125 to 126° apart) and 1 C at 1.54 to 1.55 Å", "C5": "3 O (1 at 1.26, 1 at 1.29 and 1 at 1.31 Å)", "O1, O3, O4, O5, O6, O7, O8, O9, O10, O12, O14, O16 and O17": "1 C at 1.25 to 1.26 Å and 1 Nd at 2.47 to 2.53 Å", "O2": "2 H at 0.98 and 0.99 Å (100° apart) and 1 Nd at 2.44 Å", "O11": "2 H at 0.98 Å (105° apart)", "O13 and O15": "1 C at 1.29 to 1.31 Å and 2 Nd at 2.42 to 2.49 Å"}, "lowest_mixture_of_other_formulas": [{"formula": "NH4HCO3", "space_group": "Pccn", "share_of_atoms": 0.5, "formation_energy_eV_per_atom": -0.965, "structure_is_from": "the Materials Project"}, {"formula": "Nd2(CO3)3", "space_group": "I2_13", "share_of_atoms": 0.35, "formation_energy_eV_per_atom": -2.448, "structure_is_by_analogy": true}, {"formula": "H2O", "space_group": "R-3", "share_of_atoms": 0.075, "formation_energy_eV_per_atom": -1.067, "structure_is_from": "the Materials Project"}, {"formula": "CO2", "space_group": "Pa-3", "share_of_atoms": 0.037, "formation_energy_eV_per_atom": -1.384, "structure_is_from": "the Materials Project"}, {"formula": "C", "share_of_atoms": 0.037}], "energy_above_that_mixture_meV_per_atom": 29}, "notes_on_the_results": {"notes": ["Through its 9 O, Nd1 shares a corner with 1 Nd. Through its 9 O, Nd2 shares an edge with 1 Nd, and a corner with 1 Nd. That count leaves out N and C.", "Started from a learned potential's guess instead, DFT ends with 22 of the 80 atoms over 0.15 Å from the places that are given, by up to 1.09 Å for H. That is 58 meV higher for all 80 atoms together, though on another k-mesh.", "The formation energy is relative to N₂ molecules, H₂ molecules, double hcp Nd, graphite and O₂ molecules.", "Another structure of this formula, one from the Materials Project in space group P-1 too, lies 1 meV per atom above the crystal, which counts as a tie, and has nearly the same volume.", "No moments survive from a start with parallel spins.", "The band gap is direct, at the zone-boundary point k = (0.5, 0.5, 0.5). Here k is in the reciprocal axes of the conventional cell."]}, "run_times": {"relaxation_and_ground_state": ["The learned potential PET-OMat, first guess at the structure, which DFT may not use (80 atoms): 31 s on 4 vCPUs (Intel Xeon).", "Our DFT code, r²SCAN+rVV10 single point, 2 runs (80 atoms, 12 k-points, spin-polarised): 32 to 35 s each on 16 vCPUs (Intel Xeon).", "Our DFT code, r²SCAN+rVV10 relaxation, 6 runs (80 atoms): from 37 s (8 k-points, 8 steps) to 58 s (60 k-points, 2 steps) on 16 vCPUs (Intel Xeon), summing to 4.7 min.", "Our DFT code, r²SCAN+rVV10 single point with band energies, 2 runs (80 atoms, 18 k-points): 73 s (bands at 95 k-points) and 1.8 min (bands at 70 k-points) on 16 vCPUs (Intel Xeon).", "Together these used 2.4 vCPU-hours."]}}